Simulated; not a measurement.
{"formula": "Zr2Co", "space_group": "Pnma", "property": "relaxed structure and formation energy", "method": {"name": "r²SCAN", "program": "dft", "known_error": "On alloys and other crystals with few anions or none in our tests, it missed measured formation enthalpies by 0.05 eV per atom and volumes by 1.5% on average. Its competing phases and elements may have used any of our builds. Put on one zero, their energies agreed within 0.13 meV per atom in nine of ten, but about one magnetic run in fifty ended in another state."}, "notes": ["A learned potential took the relaxation's first steps, and DFT finished it. No distortion of lower symmetry was looked for, except any that an order of spins or orbitals brings, so the crystal may be unstable against one.", "The hull is built from a list of measured and predicted phases of these elements, in the same method. Most of those were relaxed by a learned potential and then loosely by DFT, which in a few left the potential's cell as it was.", "In our tests the cohesive energies of 22 transition metals missed by 0.4 eV per atom on average, and a compound carries its elements' errors in proportion.", "The states at the Fermi level are averaged over about 0.1 eV.", "A label such as Zr1 counts that element's sites, in the structure's order.", "The formation energy is relative to ω-Zr (lower in r²SCAN than its usual form) and ferromagnetic fcc Co (lower in r²SCAN than its usual form).", "r²SCAN puts the magnetic metals Cr, Fe and Co too low in energy beside many of their compounds, so one that has been made can seem unstable, most of all where that element is among its competing phases. In our tests, the formation energies of CoSb, Co₂P, Zr₂Co, HfCo₂, FeGe, FeSi and Cr₃Si lay about 0.1 to 0.2 eV per atom above measured ones, but those of Pt's alloys with Cr or Fe (CrPt₃, FePt, FePt₃ and Fe₃Pt) lay about as far below."], "values": {"formation_energy_eV_per_atom": -0.171, "energy_above_hull_meV_per_atom": 41, "cohesive_energy_eV_per_atom": 5.54, "band_gap_eV": 0.0, "states_at_fermi_level_per_eV_per_atom": 0.77, "unenhanced_sommerfeld_coefficient_mJ_per_K2_per_mol_of_atoms": 1.82, "density_g_per_cm3": 7.2, "volume_Å3_per_atom": 18.56, "magnetic_order": "none", "dimensions_of_bonding": 3, "is_polar": false, "nearest_neighbours_Å": {"Zr–Co": 2.47}, "neighbours": {"Zr1": "3 Co (1 at 2.47 and 2 at 2.86 Å) and 10 Zr at 3.08 to 3.46 Å [2 more Co at 3.33 Å]", "Zr2": "4 Co (1 at 2.57, 1 at 2.65 and 2 at 2.68 Å) and 8 Zr at 3.08 to 3.41 Å", "Co": "7 Zr at 2.47 to 2.86 Å"}, "lowest_mixture_of_other_formulas": [{"formula": "ZrCo", "space_group": "Pm-3m", "share_of_atoms": 0.667, "formation_energy_eV_per_atom": -0.318, "structure_is_from": "the Materials Project"}, {"formula": "Zr", "share_of_atoms": 0.333}], "energy_above_that_mixture_meV_per_atom": 41}, "measured": ["Measured on Zr2Co (I4/mcm): Sommerfeld coefficient 9.33 mJ/(K² mol of atoms) (at a low temperature, by calorimetry).", "Measured on Zr2Co (I4/mcm): band gap 0 eV (a metal, no gap).", "Measured on CoZr2 (I4/mcm): formation enthalpy -79.19 kJ/mol (298 K, direct synthesis calorimetry).", "Measured on Zr2Co (I4/mcm): formation enthalpy -79.3 kJ/mol, or -0.274 eV per atom (by direct synthesis calorimetry).", "Measured on Zr2Co (I4/mcm): volume 18.62 Å³/atom (diffraction)."], "structure": {"cell": {"a": 6.414, "b": 4.433, "c": 7.833}, "sites": [["Zr", "4c", 0.0128, 0.25, 0.1694], ["Zr", "4c", 0.1474, 0.25, 0.5904], ["Co", "4c", 0.2469, 0.25, 0.919]], "relaxed_in": "r²SCAN", "before_relaxation": {"source": "a calculated one from the Alexandria database", "space_group": "Pnma", "cell": {"a": 6.441, "b": 4.447, "c": 7.884}, "sites": [["Zr", "4c", 0.0128, 0.25, 0.1706], ["Zr", "4c", 0.148, 0.25, 0.5887], ["Co", "4c", 0.2474, 0.25, 0.9159]]}}, "notes_on_the_results": {"notes": ["Another structure of this formula, a measured one (COD 1524514) in space group I4/mcm, lies 11 meV per atom above the crystal.", "No lower state came from starting with parallel or opposed spins."]}, "run_times": {"relaxation_and_ground_state": ["The learned potential PET-OMat, first guess at the structure, which DFT may not use (12 atoms): 9 s on 4 vCPUs (AMD EPYC).", "r²SCAN single point, 8 runs (12 atoms): from 31 s (144 k-points, light settings) to 1.8 min (144 k-points, spin-polarised, light settings) on 4 vCPUs (Intel Xeon), summing to 8.4 min.", "r²SCAN single point, 4 runs: from 14 s (12 atoms, 144 k-points, spin-polarised, light settings) to 54 s (24 atoms, 80 k-points, spin-polarised, light settings) on 16 vCPUs (Intel Xeon), summing to 2.1 min.", "r²SCAN relaxation (12 atoms, 168 k-points, 7 steps): 19 s on 16 vCPUs (Intel Xeon).", "r²SCAN single point with band energies (12 atoms, 200 k-points, bands at 198 k-points): 24 s on 16 vCPUs (Intel Xeon).", "Together these used 79 vCPU-minutes."]}}